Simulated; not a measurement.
{"formula": "Ag3BO3", "space_group": "R-3c", "property": "point defect", "of": {"defect": "interstitial O"}, "method": {"name": "HSE06 supercell at one k-point, with the atoms held where r²SCAN left them after a search in PBEsol, and corrected for its size", "program": "VASP 6.6.1, with our DFT code for the band gap and the permittivities, and pydefect 0.10.1 for the correction", "known_error": "This sort of defect wasn't checked systematically, but donors' levels deeper than 0.1 eV were 0.3 eV from measured ones on average, and anion vacancies' 0.5 eV; it binds localised holes less deeply than our study in r²SCAN, by up to 2 eV in the widest gaps."}, "notes": ["Charges from +4 to −2 were calculated, in a supercell of 56 atoms whose images lie 9.9 Å apart. There, at one mean-value k-point, away from Γ, VASP relaxed 28 defect structures with PBEsol, and then, with r²SCAN, the best at each charge that the defect held. A relaxation stops, often at its first step in the second functional, once it is predicted to gain under 4 meV more in the first or 8 meV in the second, and that gain is counted. One that runs out of steps may have up to 50 meV left. The size correction (after Kumagai and Oba) uses a static permittivity of 9.0 to 14.2 by axis.", "VASP then ran HSE06 on six of the defect's structures and on the perfect cell, with the atoms held. Those are the states that were stable in r²SCAN or might become so, and the hybrid hasn't tested any other charge. The valence-band top is the perfect cell's highest level, moved by r²SCAN's step from its k-point to the true top, and the gap of 2.2 eV is HSE06's by our DFT code.", "Each charge's spin was chosen at a k-point that splits degenerate levels, and in PBEsol unless another came close there, so a higher one may be the true one. Only its likeliest places were calculated, so a lower one may have been missed. Only the nearest neighbours are listed, so longer bonds may be left out.", "The remaining notes are on the crystal's structure and ground state.", "r²SCAN puts Cu's and Ag's filled d levels too high, so such a compound's gap is typically 0.8 to 1.5 eV too narrow, and can close."], "caution": "Some of these results are doubtful; see the notes after them.", "structure": {"cell": {"a": 9.93, "c": 13.399}, "sites": [["Ag", "36f", 0.0025, 0.4945, 0.1232], ["B", "12c", 0, 0, 0.1252], ["O", "36f", 0.0093, 0.143, 0.1247]], "relaxed_in": "r²SCAN", "starting_structure": "a measured one from the Crystallography Open Database"}, "values": {"host_band_gap_eV": 2.21, "stable_charges": [1, 0, -1, -2], "transition_levels": [{"charges": "+1/0", "above_valence_band_eV": 0.53, "below_conduction_band_eV": 1.69}, {"charges": "0/-1", "above_valence_band_eV": 0.62, "below_conduction_band_eV": 1.59}, {"charges": "-1/-2", "above_valence_band_eV": 1.05, "below_conduction_band_eV": 1.17}]}, "ground_state": {"method": "r²SCAN", "program": "our DFT code", "energy_above_hull_meV_per_atom": 0, "magnetic_order": "none"}, "notes_on_the_results": {"notes": ["As the Fermi level rises through the gap, the defect's charge goes from +1 to 0, then −1, then −2. (+1/0) lies 0.53 eV above the valence-band top and 1.69 eV below the conduction-band bottom. (0/−1) lies 0.62 eV above the valence-band top and 1.59 eV below the conduction-band bottom. (−1/−2) lies 1.05 eV above the valence-band top and 1.17 eV below the conduction-band bottom.", "Counting from the valence-band top, the study from r²SCAN's energies, in the same gap, has (0/−1) unsettled at 0.82 eV; (−1/−2) at 1.28 eV. That study's energy at a charge of −1 isn't plain r²SCAN's, whose self-interaction tends to spread a carrier. The trapped hole's energy is taken from its orbital, as calculated in the same structure without that carrier.", "At a charge of −2, it has 2 B at 1.47 Å. At a charge of −1, with one unpaired electron and 75% of the atoms' spin on one Ag and two O, it has 2 B at 1.49 to 1.53 Å and 1 Ag at 2.26 Å. At a charge of 0, with two unpaired electrons and 42% of the atoms' spin on one O, it has 4 Ag at 2.12 to 2.38 Å. At a charge of +1, with three unpaired electrons and 31% of the atoms' spin on one O, it has 4 Ag at 2.17 to 2.20 Å.", "With self-interaction taken out, the study in r²SCAN traps a hole 1.28 eV from the valence-band top, at a charge of −1. Methods can differ by half an eV or more on such a carrier, even on one structure.", "The charge 0 is stable by only 0.04 eV, which is within this method's error, so it may not be stable at all."]}, "run_times": {"this_property": ["Our DFT code, r²SCAN single point (28 atoms, 32 k-points): 12 s on 4 vCPUs (AMD EPYC).", "Our DFT code, HSE06 single point with band energies (28 atoms, 50 k-points, bands at 2 k-points): 3.4 min on 16 vCPUs (AMD EPYC).", "Our DFT code, r²SCAN single point with band energies (28 atoms, 54 k-points, bands at 4 k-points): 17 s on 4 vCPUs (AMD EPYC).", "Our DFT code, r²SCAN DFPT Γ-point phonons, permittivity and Born charges with their ground state (28 atoms, 80 k-points, further k-points of its own for the field's response): 3.0 min on 16 vCPUs (AMD EPYC).", "pydefect, finite-size charge corrections, 43 runs: 2 to 5 s each on 4 vCPUs, summing to 1.8 min.", "Its runs, timed or not, include those on the perfect crystal, and the semilocal search for the defect's structures."]}}